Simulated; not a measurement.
{"formula": "AuCrTe2", "space_group": "R-3m", "property": "Bader charges", "method": {"name": "r²SCAN+rVV10, with Bader's analysis of the density", "program": "our DFT code", "known_error": "In our tests on over 100 crystals, our DFT code's and VASP's mean charges of an element differed by 0.01 e in the median, and by about 0.3 e at most, in perchlorates, where our DFT code's match a calculation with all the electrons."}, "notes": ["A Bader charge is not an oxidation state: in a salt it's usually smaller, and in an alloy it also counts how the atoms share the space.", "Our own script averages the atoms' charges, and gives any maximum of the density on a bond between two like atoms of a non-metal or metalloid to those atoms.", "The values leave out spin–orbit coupling.", "The remaining notes are on the crystal's structure and ground state.", "r²SCAN+rVV10 can choose the wrong magnetic order, or give one to a crystal that really has none."], "caution": "The crystal's structure or ground state is in some doubt; see the notes after the results.", "values": {"mean_charges_e": {"Au": -0.14, "Cr": 1.02, "Te": -0.44}, "mean_basin_volumes_Å3": {"Au": 34.0, "Cr": 12.1, "Te": 32.5}}, "structure": {"cell": {"a": 4.002, "c": 24.02}, "sites": [["Au", "3a", 0, 0, 0], ["Cr", "3b", 0, 0, 0.5], ["Te", "6c", 0, 0, 0.1069]], "relaxed_in": "r²SCAN+rVV10", "starting_structure": "a calculated one from the Alexandria database"}, "ground_state": {"method": "r²SCAN+rVV10", "program": "our DFT code", "energy_above_hull_meV_per_atom": 83, "magnetic_order": "antiferromagnetic", "kind_of_order_is_decided_in_this_method": false}, "notes_on_the_results": {"notes": ["The remaining notes are on the crystal's structure and ground state.", "The magnetic order is undecided, since the lowest states are too close to rank with confidence.", "Calculated moments can open a gap as narrow as this crystal's in one that is really a metal, as r²SCAN's do in TaSe₂, though a real gap may also be wider."]}, "run_times": {"this_property": ["Our DFT code, r²SCAN+rVV10 single point with Bader charges (8 atoms, 1,323 k-points, spin-polarised): 58 s on 16 vCPUs (AMD EPYC)."]}}